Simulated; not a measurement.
{"formula": "In12Ga3Sn", "space_group": "Pmmm", "property": "relaxed structure and formation energy", "method": {"name": "r²SCAN", "program": "dft", "known_error": "On alloys and other crystals with few anions or none in our tests, it missed measured formation enthalpies by 0.05 eV per atom and volumes by 1.5% on average. Its competing phases and elements may have used any of our builds. Put on one zero, their energies agreed within 0.13 meV per atom in nine of ten, but about one magnetic run in fifty ended in another state."}, "notes": ["A learned potential took the relaxation's first steps, and DFT finished it. No distortion of lower symmetry was looked for, except any that an order of spins or orbitals brings, so the crystal may be unstable against one.", "The hull is built from a list of measured and predicted phases of these elements, in the same method. Most of those were relaxed by a learned potential and then loosely by DFT, which in a few left the potential's cell as it was.", "The states at the Fermi level are averaged over about 0.1 eV.", "A label such as In1 counts that element's sites, in the structure's order.", "The formation energy is relative to tetragonal In, α-Ga and grey Sn.", "Our list of phases has no other structure of this formula, so none was compared.", "r²SCAN puts grey tin, the reference for Sn, about 0.1 eV per atom too far below white tin, the metal (against the real difference in Mehl et al., arXiv:2010.07168). So a metal's formation energy can be about 0.1 eV too high for each Sn atom, as our fit to measured intermetallics also finds, with a wide scatter. That changes its energy above the hull only where elemental Sn is a competing phase."], "values": {"formation_energy_eV_per_atom": 0.061, "energy_above_hull_meV_per_atom": 75, "cohesive_energy_eV_per_atom": 2.47, "band_gap_eV": 0.0, "states_at_fermi_level_per_eV_per_atom": 0.44, "unenhanced_sommerfeld_coefficient_mJ_per_K2_per_mol_of_atoms": 1.03, "density_g_per_cm3": 7.11, "volume_Å3_per_atom": 24.89, "magnetic_order": "none", "formation_energy_with_spin_orbit_eV_per_atom": 0.061, "band_gap_with_spin_orbit_eV": 0.0, "states_at_fermi_level_with_spin_orbit_per_eV_per_atom": 0.44, "dimensions_of_bonding": 3, "is_polar": false, "nearest_neighbours_Å": {"In–Ga": 3.09, "In–In": 3.12, "In–Sn": 3.28}, "neighbours": {"In1, In3 and In6": "8 In at 3.12 to 3.36 Å and 4 Ga at 3.29 to 3.36 Å [cuboctahedron]", "In2": "8 In (4 at 3.19 and 4 at 3.49 Å) and 4 Sn at 3.36 Å [cuboctahedron]", "In4": "4 Ga (2 at 3.09 and 2 at 3.10 Å) and 8 In (2 at 3.32 and 6 at 3.36 Å) [cuboctahedron]", "In5": "2 Ga at 3.11 Å, 8 In (2 at 3.27, 4 at 3.36 and 2 at 3.49 Å) and 2 Sn at 3.28 Å [cuboctahedron]", "In7": "8 In (2 at 3.13, 2 at 3.19 and 4 at 3.36 Å), 2 Ga at 3.40 Å and 2 Sn at 3.41 Å [cuboctahedron]", "Ga1 and Ga2": "12 In at 3.09 to 3.40 Å [cuboctahedron]", "Sn": "12 In (4 at 3.28, 4 at 3.36 and 4 at 3.41 Å) [cuboctahedron]"}, "lowest_mixture_of_other_formulas": [{"formula": "In", "space_group": "Cmce", "share_of_atoms": 0.75, "formation_energy_eV_per_atom": -0.019, "lies_below_the_elements_reference": true, "structure_is_by_analogy": true}, {"formula": "Ga", "share_of_atoms": 0.188}, {"formula": "Sn", "share_of_atoms": 0.062}], "energy_above_that_mixture_meV_per_atom": 75}, "structure": {"cell": {"a": 4.446, "b": 5.038, "c": 17.777}, "sites": [["In", "1a", 0, 0, 0], ["In", "1c", 0, 0, 0.5], ["In", "2q", 0, 0, 0.2469], ["In", "2r", 0, 0.5, 0.1219], ["In", "2r", 0, 0.5, 0.3645], ["In", "2s", 0.5, 0, 0.1235], ["In", "2s", 0.5, 0, 0.371], ["Ga", "1f", 0.5, 0.5, 0], ["Ga", "2t", 0.5, 0.5, 0.2425], ["Sn", "1h", 0.5, 0.5, 0.5]], "relaxed_in": "r²SCAN", "before_relaxation": {"source": "a calculated one from the Alexandria database", "space_group": "Pmmm", "cell": {"a": 4.542, "b": 5.14, "c": 17.61}, "sites": [["In", "1a", 0, 0, 0], ["In", "1c", 0, 0, 0.5], ["In", "2q", 0, 0, 0.2468], ["In", "2r", 0, 0.5, 0.1222], ["In", "2r", 0, 0.5, 0.365], ["In", "2s", 0.5, 0, 0.1233], ["In", "2s", 0.5, 0, 0.3708], ["Ga", "1f", 0.5, 0.5, 0], ["Ga", "2t", 0.5, 0.5, 0.2431], ["Sn", "1h", 0.5, 0.5, 0.5]]}}, "notes_on_the_results": {"notes": ["The values with spin–orbit coupling rest on a further run, with no atom moved. All the others leave it out. The coupling's change in the states at the Fermi level is only rough, above all near a band's edge, since its tetrahedra aren't corrected for the bands' curvature.", "No moments survive from a start with parallel spins."]}, "run_times": {"relaxation_and_ground_state": ["The learned potential PET-MAD, first guess at the structure, which DFT may not use (16 atoms): 14 s on 4 vCPUs (AMD EPYC).", "r²SCAN single point, 2 runs (16 atoms): 18 s (84 k-points, light settings) and 23 s (24 k-points, spin-polarised) on 4 vCPUs (Intel Xeon).", "r²SCAN single point (16 atoms, 84 k-points, spin-polarised, light settings): 7 s on 16 vCPUs (AMD EPYC).", "r²SCAN relaxation, 3 runs (16 atoms): from 10 s (112 k-points, 4 steps) to 66 s (576 k-points, 8 steps) on 16 vCPUs, summing to 99 s.", "r²SCAN single point with band energies (16 atoms, 140 k-points, bands at 138 k-points): 21 s on 16 vCPUs (AMD EPYC).", "r²SCAN single point with density of states (16 atoms, 50 k-points, 400-point k-mesh for the density of states): 11 s on 16 vCPUs (AMD EPYC).", "r²SCAN+SOC single point with density of states (16 atoms, 50 k-points, 400-point k-mesh for the density of states): 1.9 min on 16 vCPUs (Intel Xeon).", "Together these used 71 vCPU-minutes."]}}